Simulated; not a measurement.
{"formula": "Au2TlP", "space_group": "I-42d", "property": "spin–orbit splittings at the band edges", "method": {"name": "r²SCAN with spin–orbit coupling", "program": "dft", "known_error": "In our tests on 11 semiconductors with no atom heavier than tellurium, r²SCAN's split-off energies were typically 5% under the measured ones (in Carrier and Wei, arXiv:cond-mat/0403409), while its gaps are usually too narrow, and its spin splittings have had only one test against measurement (Sakano et al., arXiv:1205.3005)."}, "notes": ["The bands, and so the gap, were made self-consistent with spin–orbit coupling, with no atom moved.", "Coordinates of k are in the reciprocal axes of the conventional cell.", "The remaining notes are on the crystal's structure and ground state.", "The ground state's two gaps alone don't show whether spin–orbit coupling has inverted the bands.", "Without spin–orbit coupling, a narrow gap in r²SCAN+rVV10 of a compound of Sb, Te, Hg or Tl can be too wide as well as too narrow.", "With spin–orbit coupling a gap in r²SCAN+rVV10 is usually too narrow, unless the bands are inverted, so it needn't be nearer the real one than the gap without."], "caution": "Some of these results are doubtful; see the notes after them.", "values": {"r²SCAN_gap_without_the_coupling_eV": 0.42, "r²SCAN_gap_with_the_coupling_eV": 0.2, "valence_top_at": "near k = (0.35, 0, 0)", "conduction_bottom_at": "near k = (0.34, 0.34, 0.58)", "valence_spin_splitting_meV": 190, "conduction_spin_splitting_meV": 210}, "structure": {"cell": {"a": 5.285, "c": 14.491}, "sites": [["Au", "8d", 0.3745, 0.25, 0.125], ["Tl", "4a", 0, 0, 0], ["P", "4b", 0, 0, 0.5]], "relaxed_in": "r²SCAN+rVV10", "starting_structure": "a calculated one from the Alexandria database"}, "ground_state": {"method": "r²SCAN+rVV10", "program": "dft", "energy_above_hull_meV_per_atom": 110, "magnetic_order": "none"}, "notes_on_the_results": {"notes": ["In so narrow a gap the coupling may have inverted the bands, which this calculation doesn't check.", "Without the coupling, neither edge is a threefold level that lies clear of the other bands, so no split-off energy is given.", "Spins at the valence edge: the band's two branches lie 193 meV apart. The edge is a valley away from the k-points at which time reversal makes them meet, so it has no linear coefficient. Of such points the band comes nearest to the edge at the zone-boundary point k = (0.5, 0, 0.5), 79 meV lower, near which its branches part by 2αk, with α of 0.48 eV Å along [2 0 −1], 0.44 along [0 1 0], and 0.13 at right angles to both.", "Spins at the conduction edge: the band's two branches lie 207 meV apart. The edge is a valley away from the k-points at which time reversal makes them meet, so it has no linear coefficient."]}, "run_times": {"this_property": ["r²SCAN single point, 2 runs (8 atoms): 10 s (75 k-points) and 15 s (200 k-points) on 4 vCPUs (Intel Xeon).", "r²SCAN single point with band energies, 3 runs (8 atoms, 147 k-points): from 20 s (bands at 27 k-points) to 28 s (bands at 48 k-points) on 4 vCPUs (Intel Xeon), summing to 75 s.", "r²SCAN+SOC single point with band energies (8 atoms, 75 k-points, with a search for the band edges over many further k-points): 29 s on 16 vCPUs (Intel Xeon).", "Together these used 14 vCPU-minutes."]}}